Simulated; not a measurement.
{"formula": "C6H16O4SSn", "space_group": "P-1", "property": "orbital make-up of the electronic states", "method": {"name": "r²SCAN+rVV10, with Löwdin's projections of the states", "program": "our DFT code", "known_error": "In our tests on 61 crystals, our DFT code and VASP agreed within 0.05 eV on a centre and 1 point on a share nine times in ten, but another choice of orbitals often changes a share by 10 to 60% of itself, and typically moves a centre by 0.1 eV, or by 0.3 for an early metal's d and 0.7 for a metal's p."}, "notes": ["Our DFT code projects the states on free atoms' orbitals, made orthogonal by Löwdin's method, and our own script averages over energy, so counts and shares are approximate.", "A shell's centre is the mean energy of the middle 80% of its filled states, over all its element's atoms, and its marks are the means around their 10% and 90% points. Its count includes its share of the bonds, so a formally empty shell has one too.", "Energies are from the valence-band top, and states are counted down to −12 eV, or −17 for Sn 5s. A shell may have gaps between its marks, so its centre is a mean and needn't be a level. Weight in a distant band can pull a mark far out, and the centre too.", "The shares of the highest filled and the lowest empty state are means over any states that are degenerate with them. Those within 0.3 eV can differ, since a flatter band nearby can outweigh that state.", "The rest of the states lies in shells that aren't named, such as most elements' outer s, or in no orbital, as between the atoms.", "These states are calculated without spin–orbit coupling, which would split Sn 5p.", "The remaining notes are on the crystal's structure and ground state.", "The gap in r²SCAN+rVV10 is typically 20 to 30% too narrow, by our tests."], "caution": "Some of these results are doubtful; see the notes after them.", "structure": {"cell": {"a": 7.405, "b": 8.246, "c": 8.753, "alpha": 76.55, "beta": 89.25, "gamma": 88.69}, "sites": [["Sn", "2i", 0.0039, 0.2131, 0.4764], ["H", "2i", 0.0189, 0.8466, 0.8662], ["H", "2i", 0.025, 0.066, 0.8396], ["H", "2i", 0.2326, 0.4144, 0.0274], ["H", "2i", 0.2461, 0.7778, 0.3022], ["H", "2i", 0.25, 0.2232, 0.9664], ["H", "2i", 0.303, 0.6261, 0.4772], ["H", "2i", 0.2856, 0.1922, 0.2889], ["H", "2i", 0.2856, 0.3896, 0.3396], ["H", "2i", 0.3048, 0.9239, 0.9701], ["H", "2i", 0.342, 0.8417, 0.4658], ["H", "2i", 0.3588, 0.0537, 0.7831], ["H", "2i", 0.3458, 0.8343, 0.8077], ["H", "2i", 0.3636, 0.2073, 0.4777], ["H", "2i", 0.4506, 0.5445, 0.8142], ["H", "2i", 0.4633, 0.3585, 0.747], ["H", "2i", 0.4466, 0.6367, 0.0686], ["C", "2i", 0.0875, 0.9588, 0.8038], ["C", "2i", 0.2546, 0.7532, 0.4295], ["C", "2i", 0.262, 0.3584, 0.9281], ["C", "2i", 0.2681, 0.2563, 0.3841], ["C", "2i", 0.2866, 0.9424, 0.8434], ["C", "2i", 0.443, 0.4091, 0.8506], ["O", "2i", 0.062, 0.9795, 0.6384], ["O", "2i", 0.0916, 0.6104, 0.7552], ["O", "2i", 0.0866, 0.634, 0.1252], ["O", "2i", 0.122, 0.3603, 0.6559], ["S", "2i", 0.0805, 0.426, 0.7966]], "relaxed_in": "r²SCAN+rVV10", "starting_structure": "a measured one from the Crystallography Open Database"}, "values": {"filled_shells": {"Sn 5s": {"electrons_per_atom": 1.0, "centre_eV": -5.87, "lower_mark_eV": -11.5, "upper_mark_eV": -1.6}, "Sn 5p": {"electrons_per_atom": 1.3, "centre_eV": -4.23, "lower_mark_eV": -11.1, "upper_mark_eV": -0.9}, "H 1s": {"electrons_per_atom": 0.7, "centre_eV": -4.97, "lower_mark_eV": -11.1, "upper_mark_eV": -2.0}, "C 2p": {"electrons_per_atom": 3.3, "centre_eV": -3.72, "lower_mark_eV": -6.5, "upper_mark_eV": -1.3}, "O 2p": {"electrons_per_atom": 4.9, "centre_eV": -2.83, "lower_mark_eV": -6.9, "upper_mark_eV": -0.4}, "S 3p": {"electrons_per_atom": 1.5, "centre_eV": -6.19, "lower_mark_eV": -9.4, "upper_mark_eV": -3.4}}, "shares_within_0.3_eV_of_the_valence_band_top_percent": {"O 2p": 50, "C 2p": 34, "H 1s": 7, "Sn 5p": 3, "Sn 5s": 2, "the rest": 5}, "shares_within_0.3_eV_of_the_conduction_band_bottom_percent": {"Sn 5s": 23, "C 2p": 20, "H 1s": 18, "O 2p": 2, "Sn 5p": 1, "S 3p": 1, "the rest": 35}, "shares_of_the_highest_filled_state_percent": {"O 2p": 55, "C 2p": 34, "H 1s": 5, "Sn 5p": 2, "the rest": 3}, "shares_of_the_lowest_empty_state_percent": {"H 1s": 21, "Sn 5s": 21, "C 2p": 18, "O 2p": 1, "Sn 5p": 1, "S 3p": 1, "the rest": 37}}, "ground_state": {"method": "r²SCAN+rVV10", "program": "our DFT code", "energy_above_hull_meV_per_atom": 148, "magnetic_order": "none"}, "notes_on_the_results": {"notes": ["What a shell has below the lowest energy that is counted, as in the 2s bands of N, O and F, is left out, so its count can be short. That limit may run through a band here, so the marks and centres of Sn 5p and H 1s may depend on it."]}, "run_times": {"this_property": ["Our DFT code, r²SCAN+rVV10 single point with density of states (56 atoms, 36 k-points, 392-point k-mesh for the density of states): 87 s on 16 vCPUs (AMD EPYC)."]}}